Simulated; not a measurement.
{"formula": "Ni3Rh3Ga2", "space_group": "Pmmm", "property": "Bader charges", "method": {"name": "r²SCAN, with Bader's analysis of the density", "program": "our DFT code", "known_error": "In our tests on over 100 crystals, our DFT code's and VASP's mean charges of an element differed by 0.01 e in the median, and by about 0.3 e at most, in perchlorates, where our DFT code's match a calculation with all the electrons."}, "notes": ["Sites are numbered by element in the order of the structure's list, and are given only where an element's atoms differ by 0.05 e or more.", "A Bader charge is not an oxidation state: in a salt it's usually smaller, and in an alloy it also counts how the atoms share the space.", "Our own script averages the atoms' charges, and gives any maximum of the density on a bond between two like atoms of a non-metal or metalloid to those atoms.", "Electrons between the atoms, as in an electride, count as an atom's unless the density has a maximum there.", "The remaining notes are on the crystal's structure and ground state.", "r²SCAN can give a metal moments that are too large, or that the real one lacks, and can choose the wrong order."], "caution": "The crystal's structure or ground state is in some doubt; see the notes after the results.", "structure": {"cell": {"a": 4.106, "b": 4.153, "c": 5.896}, "sites": [["Ni", "1a", 0, 0, 0], ["Ni", "2s", 0.5, 0, 0.2413], ["Rh", "1c", 0, 0, 0.5], ["Rh", "1f", 0.5, 0.5, 0], ["Rh", "1h", 0.5, 0.5, 0.5], ["Ga", "2r", 0, 0.5, 0.2466]], "relaxed_in": "r²SCAN", "starting_structure": "a calculated one from the Alexandria database"}, "values": {"mean_charges_e": {"Ni": 0.11, "Rh": -0.51, "Ga": 0.6}, "charges_of_unlike_sites_e": {"Ni1": -0.06, "Ni2": 0.19, "Rh1": -0.48, "Rh2": -0.58, "Rh3": -0.48}, "mean_basin_volumes_Å3": {"Ni": 10.9, "Rh": 15.5, "Ga": 10.7}}, "ground_state": {"method": "r²SCAN", "program": "our DFT code", "energy_above_hull_meV_per_atom": 83, "magnetic_order": "antiferromagnetic", "kind_of_order_is_decided_in_this_method": false}, "notes_on_the_results": {"notes": ["The remaining notes are on the crystal's structure and ground state.", "The magnetic order is undecided, since the lowest states are too close to rank with confidence."]}, "run_times": {"this_property": ["Our DFT code, r²SCAN single point with Bader charges (16 atoms, 420 k-points, spin-polarised): 34 s on 16 vCPUs (AMD EPYC)."]}}